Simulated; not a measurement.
{"molecule": "Ti(NHMe)4", "what": "How tetrakis(methylamido)titanium ionises, takes up an electron and breaks into ions, in the gas", "formula": "C4H16N4Ti", "ligands": {"NHMe": "methylamido"}, "about": "Each species is calculated as one molecule in vacuum, in its lowest form found. Molecules are chosen to fill series, and some have never been made.", "series": ["The ions of M(NHMe)4, in the gas", "The ions of TiX4, in the gas", "The ions of TiH₄₋ₙ(NHMe)ₙ, in the gas", "The ions of TiCl₄₋ₙ(NHMe)ₙ, in the gas", "The ions of Ti(NHMe)₄₋ₙ(NMe2)ₙ, in the gas", "The ions of Ti(NHMe)₄₋ₙ(OMe)ₙ, in the gas", "Ions by the loss of NHMe from M(NHMe)4, in the gas", "Ions by the loss of X from TiX4, in the gas"], "method": {"program": "PySCF 2.15.1, with density fitting. Our own code converges most of its orbitals, by direct minimisation, moves the atoms, and does some of its sums in a faster order.", "structures": "Relaxed in ωB97X-D3(BJ) and def2-TZVP (def2-SVP on C and H past 12 atoms), with core potentials beyond Kr, and with diffuse s and p functions for an anion. Differences of its forces gave the harmonic vibrations. Hirshfeld's charges and spins rest on spherical, spin-restricted Hartree–Fock atoms in their ground configurations, with fractional fillings.", "search": "A neutral's shapes, conformers and spins were searched with the learned potential OrbMol-v2, and then with DFT. Each ion was relaxed in its likely spins, first in def2-SVP, from the neutral's structure, from forms that the potential proposed and, with up to 8 atoms, from stretched and bent ones. It's the lowest form that any start reached, even if its bonds changed. Other isomers weren't searched for, and may lie lower.", "energies": "Differences of single points on those structures, with all electrons and scalar relativity (X2C), in x2c-TZVPPall with diffuse s, p and d functions (on H, x2c-TZVPall with a diffuse s). Each electronic state is the lowest found in ωB97X-D3(BJ), and the other methods start from it. Open shells are unrestricted, and so is a singlet where that was found to lower it. The main method is ωB97M-V, whose VV10 term is added after convergence, and B2GP-PLYP is a double hybrid. Each species has the spin that is lowest in ωB97M-V, unless all three other functionals put another lower. PBE0, and r²SCAN more so, tend to spread a hole or an extra electron too widely, which makes such ions too stable. An anion counts only if it holds its electron, in ωB97M-V and at its own structure, since the energy of one that doesn't depends on the basis.", "shared_terms": "Every method's value includes the same spin–orbit shift, from two-component X2C with Boettger's screening, in a split-valence basis, with 30% exact and 70% non-collinear Slater exchange, whose spin part is scaled where a transition metal's spin would otherwise change. In tests that scaling itself lowered a state by up to 0.14 eV (2% of an ionisation energy), and which states had it isn't recorded. The shift can also miss much of a degenerate level's lowering, which matters most in small radicals of heavy metals. Adiabatic values and thresholds are for 0 K, with the same unscaled zero-point energies. Vertical ones have none. An affinity is positive where the anion lies below the neutral.", "neutrals_whose_search_was_refined_in_PBE0-D3(BJ)_in_dft": ["Ti(NHMe)4", "Ti(NHMe)3", "NHMe"]}, "checks_against_measurements": ["On 24 measured vertical ionisation energies of transition metals' compounds (d⁰ and d¹⁰ halides and oxides, metallocenes and two carbonyls), ωB97M-V is off by a mean of 0.22 eV (2.3%), which passes the limit of 5% that was set beforehand, as do its trends. It had no case like this one, so this counts as unchecked.", "On 23 measured adiabatic ionisation energies of transition metals' compounds (small oxides, carbonyls, Cp compounds and three monofluorides), ωB97M-V is off by a mean of 0.22 eV (2.9%), which passes the limit of 5% that was set beforehand, as do its trends. It had no case like this one, so this counts as unchecked.", "On 36 measured adiabatic electron affinities of transition metals' compounds (mostly oxides and carbonyls, with only two halides), ωB97M-V is off by a mean of 0.20 eV (9.8%), which passes the limit of 12% that was set beforehand, as do its trends. It had no case like this one, so this counts as unchecked.", "On 14 measured vertical detachment energies (two thirds of them of metal halides' closed-shell anions), ωB97M-V is off by a mean of 0.13 eV (2.7%), but that is too few to judge. It gave no value for 1 more. Its mean signed error is -2.0%, and its largest is 0.22 eV. Its differences between related molecules are 17% off, and 5 of the 5 that are clearly not zero have the right sign. The other methods' mean errors are PBE0-D3(BJ) 11.1% on 14, r²SCAN-D4 15.0% on 14, B2GP-PLYP-D3(BJ) 5.4% on 14, CCSD(T) 1.2% on 14.", "On 16 measured thresholds of dissociative ionisation (of halomethanes, three hydrides and three carbonyls), ωB97M-V is off by a mean of 0.25 eV (2.1%), which passes the limit of 3% that was set beforehand, as do its trends. It had no case like this one, so this counts as unchecked.", "Vertical affinities and the other thresholds have no check of their own."], "check_of_the_search": "120 of these molecules, of up to 25 atoms, were drawn at random and calculated again from other starts, with twice the search. Of 63 main-group ones, 59 kept their ionisation energies and adiabatic affinity within 0.05 eV (about 0.5% of an ionisation energy), and in 1 a value changed by over 0.2 eV or only one search found the ion. Of 57 with a transition metal, 54 kept their ionisation energies and adiabatic affinity within 0.05 eV (about 0.5% of an ionisation energy), and in none a value changed by over 0.2 eV or only one search found the ion.", "check_in_a_second_code": "Psi4 1.11 repeated ωB97M-V's single points for 56 small molecules drawn at random, from its own first guess and with no search for the electronic state. Of 99 adiabatic ionisation energies and affinities, 88 agree within 0.02 eV (about 0.2% of an ionisation energy, or 1% of an affinity), and 9 differ by over 0.1 eV. In 8 of those Psi4's total energies are the higher, as they would be if it stopped in a higher state. The median difference is 0.3 meV. ", "doubts": ["For 53 smaller compounds of Ti(IV), ωB97M-V's adiabatic affinities were a median 0.24 eV (14%) above CCSD(T)'s, its covalent bond energies 0.31 eV (8%) below, and its thresholds of attachment 0.37 eV (15%) below. The double hybrid's medians were within about 0.1 eV.", "Some of these results are doubtful; see the notes after them."], "ionisation": {"vertical_ionisation_energy": {"eV": {"ωB97M-V": 8.02, "PBE0-D3(BJ)": 7.64, "r²SCAN-D4": 7.35, "B2GP-PLYP-D3(BJ)": 7.94}, "agreement": "They agree on its sign, and span 0.67 eV (8% of ωB97M-V's).", "of_which_eV": {"spin–orbit": 0.0}}, "adiabatic_ionisation_energy": {"eV": {"ωB97M-V": 7.24, "PBE0-D3(BJ)": 7.02, "r²SCAN-D4": 6.88, "B2GP-PLYP-D3(BJ)": 7.13}, "agreement": "They agree on its sign, and span 0.36 eV (5% of ωB97M-V's).", "of_which_eV": {"zero-point": 0.0, "spin–orbit": 0.0}}, "the_ion's_relaxation_from_the_neutral's_structure_in_ωB97M-V_eV": -0.79, "the_orbital_that_is_emptied_in_ωB97M-V": {"percent_on": {"N 2p": 80, "H 1s": 10, "Ti 3d": 6}, "rms_radius_Å": 1.9, "without_that_electron_it_is_a": "doublet"}}, "attachment": {"adiabatic_electron_affinity": {"eV": {"ωB97M-V": 0.33, "PBE0-D3(BJ)": 0.16, "r²SCAN-D4": 0.01, "B2GP-PLYP-D3(BJ)": -0.01}, "agreement": "They leave its sign open, as one is within 0.05 eV of zero, and span 0.34 eV (103% of ωB97M-V's).", "of_which_eV": {"zero-point": 0.12, "spin–orbit": 0.0}}, "anion's_vertical_detachment_energy": {"eV": {"ωB97M-V": 0.85, "PBE0-D3(BJ)": 0.67, "r²SCAN-D4": 0.45, "B2GP-PLYP-D3(BJ)": 0.45}, "agreement": "They agree on its sign, and span 0.40 eV (47% of ωB97M-V's).", "of_which_eV": {"spin–orbit": 0.0}}, "the_extra_electron's_orbital_in_the_relaxed_anion_in_ωB97M-V": {"percent_on": {"Ti 3d": 89, "H 1s": 4, "beyond the free atoms' filled and partly filled shells": 5}, "rms_radius_Å": 1.2, "without_that_electron_it_is_a": "singlet"}, "notes": ["At the neutral's structure, Ti(NHMe)4⁻ isn't bound in these calculations, so no vertical affinity is given."]}, "breaking": {"a_threshold_is": "The least energy that an electron has to bring, for two parts at rest in their lowest forms. An ion can appear later than that, since no barrier or rate of breaking is calculated, and attachment happens only at the molecule's resonances, which aren't calculated either. A negative threshold means that the step gives out energy. To break a bond into neutrals or an ion pair, an electron usually has to excite the molecule first, which can take several eV more than the energy given. Only the breaks that are listed were calculated, and another, such as one within a ligand or the loss of H2 or HX, may need less.", "breaks": [{"parts": [{"species": "Ti(NHMe)3", "name": "tris(methylamido)titanium", "spins": {"Ti(NHMe)3": "doublet", "Ti(NHMe)3⁺": "singlet", "Ti(NHMe)3⁻": "triplet"}, "in_ωB97M-V_eV": {"adiabatic ionisation energy": 5.94, "adiabatic electron affinity": -0.14}}, {"species": "NHMe", "name": "methylaminyl radical", "spins": {"NHMe": "doublet", "NHMe⁺": "singlet", "NHMe⁻": "singlet"}, "in_ωB97M-V_eV": {"adiabatic ionisation energy, to NHMe⁺ (rearranged)": 5.94, "adiabatic electron affinity": 0.39}, "notes": ["NHMe⁺ has 1 stretched or broken C–H bond (2.00 Å) and 1 new N–H contact at a bonding distance (1.02 Å).", "In the search's def2-SVP, the lowest form with the neutral's bonds is a triplet 3.9 eV higher, which may not be a minimum."]}], "thresholds": [{"bond dissociation energy at 0 K": "Ti(NHMe)4 → Ti(NHMe)3 + NHMe", "eV": {"ωB97M-V": 3.36, "PBE0-D3(BJ)": 3.35, "r²SCAN-D4": 3.44, "B2GP-PLYP-D3(BJ)": 3.65}, "agreement": "They agree on its sign, and span 0.30 eV (9% of ωB97M-V's).", "of_which_eV": {"zero-point": -0.15, "spin–orbit": 0.0}}, {"dissociative ionisation": "e⁻ + Ti(NHMe)4 → Ti(NHMe)3⁺ + NHMe + 2 e⁻", "eV": {"ωB97M-V": 9.3, "PBE0-D3(BJ)": 9.16, "r²SCAN-D4": 9.08, "B2GP-PLYP-D3(BJ)": 9.26}, "agreement": "They agree on its sign, and span 0.22 eV (2% of ωB97M-V's).", "of_which_eV": {"zero-point": -0.09, "spin–orbit": 0.0}, "dissociation_energy_of_Ti(NHMe)4⁺_into_these_in_ωB97M-V_eV": 2.06}, {"dissociative ionisation": "e⁻ + Ti(NHMe)4 → Ti(NHMe)3 + NHMe⁺ (rearranged) + 2 e⁻", "eV": {"ωB97M-V": 9.3, "PBE0-D3(BJ)": 9.45, "r²SCAN-D4": 9.63, "B2GP-PLYP-D3(BJ)": 9.61}, "agreement": "They agree on its sign, and span 0.33 eV (4% of ωB97M-V's).", "of_which_eV": {"zero-point": -0.01, "spin–orbit": 0.0}, "dissociation_energy_of_Ti(NHMe)4⁺_into_these_in_ωB97M-V_eV": 2.06}, {"dissociative attachment": "e⁻ + Ti(NHMe)4 → Ti(NHMe)3⁻ + NHMe", "eV": {"ωB97M-V": 3.5, "PBE0-D3(BJ)": 3.45, "r²SCAN-D4": 3.6, "B2GP-PLYP-D3(BJ)": 3.84}, "agreement": "They agree on its sign, and span 0.39 eV (11% of ωB97M-V's).", "of_which_eV": {"zero-point": -0.24, "spin–orbit": 0.0}, "dissociation_energy_of_Ti(NHMe)4⁻_into_these_in_ωB97M-V_eV": 3.83}, {"dissociative attachment": "e⁻ + Ti(NHMe)4 → Ti(NHMe)3 + NHMe⁻", "eV": {"ωB97M-V": 2.97, "PBE0-D3(BJ)": 3.08, "r²SCAN-D4": 3.19, "B2GP-PLYP-D3(BJ)": 3.29}, "agreement": "They agree on its sign, and span 0.32 eV (11% of ωB97M-V's).", "of_which_eV": {"zero-point": -0.21, "spin–orbit": 0.0}, "dissociation_energy_of_Ti(NHMe)4⁻_into_these_in_ωB97M-V_eV": 3.3}, {"ion pair": "e⁻ + Ti(NHMe)4 → Ti(NHMe)3⁺ + NHMe⁻ + e⁻", "eV": {"ωB97M-V": 8.91, "PBE0-D3(BJ)": 8.89, "r²SCAN-D4": 8.83, "B2GP-PLYP-D3(BJ)": 8.9}, "agreement": "They agree on its sign, and span 0.08 eV (1% of ωB97M-V's).", "of_which_eV": {"zero-point": -0.14, "spin–orbit": 0.0}}]}], "notes": ["In ωB97M-V the lowest dissociative ionisation here is e⁻ + Ti(NHMe)4 → Ti(NHMe)3⁺ + NHMe + 2 e⁻, at 9.30 eV. It's the lowest in the other methods too.", "In ωB97M-V the lowest dissociative attachment here is e⁻ + Ti(NHMe)4 → Ti(NHMe)3 + NHMe⁻, at 2.97 eV. It's the lowest in the other methods too."]}, "structures": [{"species": "Ti(NHMe)4", "spin": "singlet", "in_ωB97X-D3(BJ)": {"parts": [{"part": "Ti", "count": 1, "Hirshfeld_charge_e": 0.53}, {"part": "NHMe", "count": 3, "distances_Å": {"Ti–N": 1.893}, "Hirshfeld_charge_e": -0.14}, {"part": "NHMe", "count": 1, "distances_Å": {"Ti–N": 1.887}, "Hirshfeld_charge_e": -0.12}], "angles_degrees": {"N–Ti–N": [107, 108, 109, 110, 113]}, "zero_point_energy_eV": 5.861, "atoms_Å": "Ti 0.000 0.000 0.000; C 1.164 -2.152 1.702; N 1.074 -0.739 1.373; H 0.813 -2.371 2.728; H 0.531 -2.731 1.010; H 2.194 -2.542 1.609; H 1.603 -0.155 2.006; C -2.440 -1.223 1.163; N -1.642 -0.960 -0.022; H -1.905 -0.860 2.057; H -2.623 -2.303 1.318; H -3.422 -0.714 1.142; H -2.048 -1.356 -0.859; C 0.219 0.345 -2.860; N 0.876 -0.157 -1.664; H 0.010 -0.451 -3.598; H 0.803 1.136 -3.367; H -0.753 0.793 -2.587; H 1.779 -0.573 -1.842; C -1.233 2.434 1.258; N -0.231 1.843 0.387; H -1.815 1.637 1.749; H -1.955 3.068 0.710; H -0.784 3.048 2.061; H 0.322 2.539 -0.096"}}, {"species": "Ti(NHMe)4⁺", "spin": "doublet", "⟨S²⟩_in_ωB97M-V": 0.76, "starts_relaxed": {"by the learned potential": 34, "by DFT": 3}, "in_ωB97X-D3(BJ)": {"parts": [{"part": "Ti", "count": 1, "Hirshfeld_charge_e": 0.58, "Hirshfeld_spin": -0.05}, {"part": "NHMe", "count": 1, "distances_Å": {"Ti–N": 1.856}, "Hirshfeld_charge_e": 0.03, "Hirshfeld_spin": 0.11}, {"part": "NHMe", "count": 1, "distances_Å": {"Ti–N": 2.106}, "Hirshfeld_charge_e": 0.35, "Hirshfeld_spin": 0.9}, {"part": "NHMe", "count": 2, "distances_Å": {"Ti–N": 1.848}, "Hirshfeld_charge_e": 0.02, "Hirshfeld_spin": 0.02}], "angles_degrees": {"N–Ti–N": [100, 104, 105, 115, 116]}, "zero_point_energy_eV": 5.865, "atoms_Å": "Ti 0.000 0.000 0.000; C 1.862 -1.763 1.374; N 0.946 -0.627 1.469; H 1.589 -2.561 2.083; H 1.824 -2.195 0.361; H 2.903 -1.460 1.570; H 0.934 -0.215 2.396; C -2.909 -1.123 0.678; N -1.645 -1.316 0.031; H -2.947 -0.155 1.191; H -3.102 -1.946 1.391; H -3.719 -1.172 -0.076; H -1.593 -2.231 -0.419; C 0.369 0.391 -2.838; N 0.808 -0.312 -1.632; H 0.080 -0.315 -3.634; H 1.152 1.061 -3.226; H -0.518 1.007 -2.611; H 1.613 -0.908 -1.798; C -1.157 2.163 1.536; N -0.743 1.681 0.220; H -1.028 1.365 2.288; H -2.221 2.454 1.547; H -0.555 3.025 1.865; H -0.855 2.380 -0.506"}}, {"species": "Ti(NHMe)4⁻", "spin": "doublet", "⟨S²⟩_in_ωB97M-V": 0.75, "starts_relaxed": {"by the learned potential": 34, "by DFT": 3}, "in_ωB97X-D3(BJ)": {"parts": [{"part": "Ti", "count": 1, "Hirshfeld_charge_e": 0.39, "Hirshfeld_spin": 0.88}, {"part": "NHMe", "count": 4, "distances_Å": {"Ti–N": 1.996}, "Hirshfeld_charge_e": -0.35, "Hirshfeld_spin": 0.03}], "angles_degrees": {"N–Ti–N": [106, 117]}, "zero_point_energy_eV": 5.738, "atoms_Å": "Ti 0.000 0.000 0.000; C 0.761 -2.247 -1.970; N -0.216 -1.284 -1.513; H 1.747 -1.999 -1.539; H 0.897 -2.259 -3.076; H 0.544 -3.298 -1.670; H -1.132 -1.491 -1.897; C 2.612 0.999 -1.301; N 1.878 0.669 -0.099; H 2.713 2.092 -1.493; H 2.087 0.577 -2.177; H 3.645 0.581 -1.325; H 2.343 1.046 0.720; C -1.912 2.294 0.770; N -1.445 1.358 -0.229; H -1.540 1.982 1.763; H -3.022 2.345 0.854; H -1.561 3.341 0.619; H -1.772 1.625 -1.151; C -1.462 -1.049 2.504; N -0.214 -0.743 1.840; H -2.294 -0.568 1.958; H -1.517 -0.674 3.552; H -1.704 -2.136 2.549; H 0.565 -1.178 2.323"}}], "notes_on_the_results": {"doubts": ["The singlet of Ti(NHMe)3⁻ lies too close to its triplet to be sure of its spin."]}, "run_times": ["ωB97X-D3(BJ) relaxations of a neutral species, with its vibrations, and its single points in four functionals and with spin–orbit coupling, and its ions at that structure, its Hartree–Fock orbitals and its dipole in small fields, in PySCF, 2 runs (19 to 25 atoms): 1,570 to 2,090 s each on 8 vCPUs (AMD EPYC).", "search over the ions' shapes, conformers and spins, with the learned potential OrbMol-v2, 3 runs (6 to 25 atoms): 38 to 186 s each on 4 vCPUs (AMD EPYC, Intel Xeon).", "ωB97X-D3(BJ) relaxations of a cation, with its vibrations, and its single points in four functionals and with spin–orbit coupling, in PySCF, 2 runs (19 to 25 atoms): 926 to 2,368 s each on 8 vCPUs (AMD EPYC).", "ωB97X-D3(BJ) relaxations of an anion, with its vibrations, and its single points in four functionals and with spin–orbit coupling, in PySCF, 2 runs (19 to 25 atoms): 2,306 to 3,684 s each on 8 vCPUs (AMD EPYC, Intel Xeon).", "ωB97X-D3(BJ) relaxations of a neutral species, with its vibrations, and its single points in four functionals and with spin–orbit coupling, and its ions at that structure, its Hartree–Fock orbitals and its dipole in small fields, in PySCF (6 atoms): 126 s on 4 vCPUs (AMD EPYC).", "ωB97X-D3(BJ) relaxations of a cation, with its vibrations, and its single points in four functionals and with spin–orbit coupling, in PySCF (6 atoms): 101 s on 4 vCPUs (AMD EPYC).", "ωB97X-D3(BJ) relaxations of an anion, with its vibrations, and its single points in four functionals and with spin–orbit coupling, in PySCF (6 atoms): 78 s on 4 vCPUs (AMD EPYC)."]}